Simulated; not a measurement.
{"formula": "LiC3O3N3H3Cl", "space_group": "R3m", "property": "infrared spectrum", "method": {"name": "r²SCAN+rVV10, from the harmonic vibrations at Γ and the Born charges, with the response to a field in r²SCAN", "program": "dft", "known_error": "In our tests of r²SCAN on 200 measured infrared and Raman lines of 41 crystals, half of the frequencies were within 1.6% and nine in ten within 7%, soft ones worst, but no intensity was compared with a measurement."}, "notes": ["By symmetry, the optical modes are 9A1 + 13E, seen in both Raman and infrared spectra; and 4A2, seen in neither.", "Only a few kinds of bond are examined in naming a mode's motion, so it may also stretch others.", "The lines are at their harmonic, transverse frequencies. Stability away from Γ wasn't calculated. Intensities are areas, averaged over directions and for a mole of the formula as it's written. A relative one has the largest as 100, and is null where symmetry forbids the line. Brackets give the direction of the field that is absorbed. Only the main shares of the kinetic energy are given.", "Harmonic stretches of bonds to H lie several per cent above the real ones.", "The remaining notes are on the crystal's structure and ground state.", "The gap in r²SCAN+rVV10 is typically 20 to 30% too narrow, by our tests."], "caution": "Some of these results are doubtful; see the notes after them.", "values": {"infrared_active_lines": 22, "strongest_line_cm-1": 3103, "its_intensity_km_per_mol": 7371, "total_intensity_km_per_mol": 14595, "highest_polar_longitudinal_frequency_cm-1": 3200, "lines": [{"frequency_cm-1": 31, "symmetry": "A2", "relative_intensity": null, "raman_active": false, "kinetic_energy": "O 69%", "motion": "turns C₃H₃O₃N₃ groups"}, {"frequency_cm-1": 117, "symmetry": "E (⊥ c)", "relative_intensity": 0, "raman_active": true, "kinetic_energy": "O 80%", "motion": "turns C₃H₃O₃N₃ groups"}, {"frequency_cm-1": 146, "symmetry": "A1 (∥ c)", "relative_intensity": 0, "raman_active": true, "kinetic_energy": "Cl 70%, N 16%"}, {"frequency_cm-1": 172, "symmetry": "E (⊥ c)", "relative_intensity": 2, "raman_active": true, "kinetic_energy": "Cl 75%"}, {"frequency_cm-1": 199, "symmetry": "E (⊥ c)", "relative_intensity": 0, "raman_active": true, "kinetic_energy": "N 86%", "motion": "bends C₃H₃O₃N₃ groups"}, {"frequency_cm-1": 213, "symmetry": "A1 (∥ c)", "relative_intensity": 0, "raman_active": true, "kinetic_energy": "O 60%, N 31%", "motion": "bends C₃H₃O₃N₃ groups"}, {"frequency_cm-1": 360, "symmetry": "A1 (∥ c)", "relative_intensity": 3, "raman_active": true, "kinetic_energy": "Li 90%"}, {"frequency_cm-1": 369, "symmetry": "E (⊥ c)", "relative_intensity": 7, "raman_active": true, "kinetic_energy": "O 52%, Li 45%"}, {"frequency_cm-1": 418, "symmetry": "E (⊥ c)", "relative_intensity": 0, "raman_active": true, "kinetic_energy": "Li 40%, O 29%, N 23%", "motion": "bends C₃H₃O₃N₃ groups"}, {"frequency_cm-1": 563, "symmetry": "E (⊥ c)", "relative_intensity": 8, "raman_active": true, "kinetic_energy": "O 31%, N 30%, C 28%", "motion": "bends C₃H₃O₃N₃ groups"}, {"frequency_cm-1": 641, "symmetry": "A2", "relative_intensity": null, "raman_active": false, "kinetic_energy": "C 32%, O 31%, N 24%", "motion": "bends C₃H₃O₃N₃ groups"}, {"frequency_cm-1": 723, "symmetry": "A1 (∥ c)", "relative_intensity": 0, "raman_active": true, "kinetic_energy": "O 65%, C 31%", "motion": "stretches C–N symmetrically"}, {"frequency_cm-1": 740, "symmetry": "E (⊥ c)", "relative_intensity": 0, "raman_active": true, "kinetic_energy": "C 77%", "motion": "bends C₃H₃O₃N₃ groups"}, {"frequency_cm-1": 759, "symmetry": "A1 (∥ c)", "relative_intensity": 2, "raman_active": true, "kinetic_energy": "C 69%, N 26%", "motion": "bends C₃H₃O₃N₃ groups"}, {"frequency_cm-1": 836, "symmetry": "A1 (∥ c)", "relative_intensity": 4, "raman_active": true, "kinetic_energy": "H 97%", "motion": "bends C₃H₃O₃N₃ groups"}, {"frequency_cm-1": 839, "symmetry": "E (⊥ c)", "relative_intensity": 0, "raman_active": true, "kinetic_energy": "H 81%", "motion": "bends C₃H₃O₃N₃ groups"}, {"frequency_cm-1": 1009, "symmetry": "A1 (∥ c)", "relative_intensity": 0, "raman_active": true, "kinetic_energy": "N 89%", "motion": "bends C₃H₃O₃N₃ groups"}, {"frequency_cm-1": 1079, "symmetry": "E (⊥ c)", "relative_intensity": 1, "raman_active": true, "kinetic_energy": "N 54%, H 32%", "motion": "stretches C–N"}, {"frequency_cm-1": 1251, "symmetry": "A2", "relative_intensity": null, "raman_active": false, "kinetic_energy": "C 54%, N 39%", "motion": "stretches C–N antisymmetrically"}, {"frequency_cm-1": 1428, "symmetry": "E (⊥ c)", "relative_intensity": 17, "raman_active": true, "kinetic_energy": "H 42%, C 36%"}, {"frequency_cm-1": 1431, "symmetry": "A2", "relative_intensity": null, "raman_active": false, "kinetic_energy": "H 77%, N 22%", "motion": "bends C₃H₃O₃N₃ groups"}, {"frequency_cm-1": 1500, "symmetry": "E (⊥ c)", "relative_intensity": 8, "raman_active": true, "kinetic_energy": "C 39%, N 37%", "motion": "stretches C–N"}, {"frequency_cm-1": 1730, "symmetry": "E (⊥ c)", "relative_intensity": 45, "raman_active": true, "kinetic_energy": "C 59%, O 21%", "motion": "stretches C–O"}, {"frequency_cm-1": 1779, "symmetry": "A1 (∥ c)", "relative_intensity": 0, "raman_active": true, "kinetic_energy": "C 69%, O 31%", "motion": "stretches C–O"}, {"frequency_cm-1": 3103, "symmetry": "E (⊥ c)", "relative_intensity": 100, "raman_active": true, "kinetic_energy": "H 92%", "motion": "stretches N–H"}, {"frequency_cm-1": 3200, "symmetry": "A1 (∥ c)", "relative_intensity": 0, "raman_active": true, "kinetic_energy": "H 92%", "motion": "stretches N–H"}]}, "structure": {"cell": {"a": 7.701, "c": 9.199}, "sites": [["Li", "3a", 0, 0, 0], ["C", "9b", 0.105, 0.895, 0.6066], ["O", "9b", 0.1966, 0.8034, 0.606], ["N", "9b", 0.2333, 0.7667, 0.2733], ["H", "9b", 0.1559, 0.8441, 0.2709], ["Cl", "3a", 0, 0, 0.2577]], "relaxed_in": "r²SCAN+rVV10", "starting_structure": "a measured one from the Crystallography Open Database"}, "ground_state": {"method": "r²SCAN+rVV10", "program": "dft", "energy_above_hull_meV_per_atom": 0, "magnetic_order": "none"}, "notes_on_the_results": {"notes": ["The Born charges, as means over directions and each element's atoms, are 1.29 for Li, 2.00 for C, −1.35 for O, −1.32 for N, 0.64 for H and −1.19 for Cl. A line's dipole needn't follow from the mean Born charges, since their principal values run from 0.58 to 3.02 for C, from −2.58 to −0.61 for O, from −2.13 to −0.34 for N and from 0.08 to 1.54 for H.", "The lowest vibration at Γ, at 31 cm⁻¹, is too near zero to tell whether the crystal would distort.", "The stiffness against its softest strain is too small, or too uncertain, to tell whether the structure is mechanically stable."]}, "run_times": {"this_property": ["r²SCAN+rVV10 finite-difference Γ-point phonons with their ground state (14 atoms, 54 k-points): 33 s on 16 vCPUs (AMD EPYC).", "r²SCAN DFPT permittivity and Born charges with their ground state (14 atoms, 54 k-points, further k-points of its own for the field's response): 9 s on 16 vCPUs (AMD EPYC).", "Together these used 11 vCPU-minutes."]}}